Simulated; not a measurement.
{"property": "cleavage", "host": "Ni2Al3", "host_structure": "D5₁₃", "plane": "(0 1 -1 2)", "series": ["The cleavage of D5₁₃ Ni2Al3", "The cleavage of D5₁₃ crystals on (0 1 -1 2)"], "definition": "The work of separation is the energy to part the crystal at a cut, per unit area, and so is the sum of the two new faces' energies. The rigid one moves the two sides apart with no atom relaxed, and the traction is its slope with the opening. The cut is the one with the lowest relaxed work that was found in the plane's own cell, and the lowest work also counts any wider cell that was searched. Griffith's toughness is the stress intensity at which a sharp mode-I crack on this plane releases the lowest work, by anisotropic elasticity in plane strain. It is given as a range over the directions of the crack's front. It leaves out lattice trapping and plastic flow, so a ductile metal's real toughness is far higher. The z axis is the plane's normal, so a slab's upper face is (0 1 -1 2).", "method": "r²SCAN in VASP 6.6.1 (a patched build), on 40 atoms that are 15.9 Å thick, in a cell of 4.00 × 8.47 Å, with about 12.5 Å of vacuum once they're apart. The learned potential PET-MAD ranked 19 cuts of the plane's own cell, and searched the lowest for other forms, in 180 relaxations from shakes and bursts of heat. No wider cell was searched. r²SCAN then relaxed the starts that are listed, and every value and structure here is DFT's. No atom was added or removed, and a reconstruction of a longer period would be missed. Proposed forms in which a layer peels off were left out, since in a metastable crystal they begin another phase. So were clean faces on which the search's heat or hard shakes had put an atom on another element's site, or sunk one metal below another, which takes diffusion. The slab's middle, with 10 of its atoms, was held as in the crystal. The rest was relaxed on 16 k-points, and the energy is on 48 k-points, with Methfessel–Paxton smearing of 0.2 eV and, where its faces differ, a dipole correction. A relaxation had that only if the slab has a gap and its two vacuum levels differ by over 1 eV. The closed cell has the same points in the plane, and its cut was opened by lengthening its third vector, with fewer points along that as it opens, which can move the curve's tail by up to 3% of the work. All values are from plane waves to 600 eV and the PAW datasets Ni_sv_GW and Al. Stresses were corrected for the basis's Pulay stress. Moments, parallel on each face, were tried on any d elements among the atoms that lose bonds. A magnetic state is given if it's over 4 meV lower, so where moments are just setting in, a traction can be too high by a few per cent of the peak. PBEsol, RPBE and r²SCAN+rVV10 repeated the key energies, and the traction at r²SCAN's peak, as single points on its structures, strained to their own lattices, but for r²SCAN+rVV10, which is on r²SCAN's. The other functionals had the starting moments of r²SCAN's magnetic states, and tried no others. Bader's charges are from critic2. Neighbours are listed out to 2.95 Å, or to 1.22 times the nearest one's distance if that is more, and gaps are those on the k-mesh. There is no spin–orbit coupling, zero-point motion or temperature.", "known_errors": "The main method missed its check against published measurements, most of them taken from abstracts or at second hand: Griffith's toughness was off by 64% (1.3 MPa√m) at the median of 12 measured planes of metallic crystals, and too low in 9, as plastic flow adds to the real one, and the order was right in 60% of the pairs whose measurements differ by over 30%. The plane of lowest toughness was one that is seen to cleave most readily in 36 of 47 crystals. In a sample of planes, a finer k-mesh or a thicker slab moved the work by under 1%, but by 3% where a face reconstructs deeply. Single points in a second code, our DFT code, on the same structures gave most works within 2%, and all within about 4%. With dispersion a slab still attracts its images: twice the vacuum raised such functionals' works by up to 0.013 J/m², which is 3% of a layered crystal's. A harder search of the wider cells was then added wherever a wider form competes, except in metallic elements, but such a plane may have a still lower one. The traction is that of the cut of the lowest rigid work, and on the learned potential another cut's peak is over 10% lower in 4% of planes.", "rigid_work_of_separation_J_per_m2": {"r2SCAN": 4.22, "PBEsol": 4.18, "RPBE": 3.43, "r2SCAN+rVV10": 4.62}, "relaxed_work_of_separation_J_per_m2": {"r2SCAN": 4.09, "PBEsol": 4.06, "RPBE": 3.34, "r2SCAN+rVV10": 4.48}, "agreement_on_the_lowest_work": "The methods span 1.14 J/m², or 29% of their mean size.", "peak_traction_GPa": {"r2SCAN": 28.3, "PBEsol": 27.3, "RPBE": 23.8, "r2SCAN+rVV10": 29.1}, "agreement_on_the_traction": "The methods span 5.3 GPa, or 20% of their mean size.", "opening_at_the_peak_r2SCAN_ang": 0.6, "Griffith_toughness_r2SCAN_MPa_sqrt_m": [1.04, 1.06], "stiffness_along_the_normal_r2SCAN_GPa": 296, "cut": {"bonds_broken_in_the_cell": "4 Ni–Al of 2.42 Å, 2 Ni–Al of 2.44 Å, 2 Ni–Al of 2.52 Å, 2 Ni–Ni of 2.71 Å, 2 Al–Al of 2.72 Å, 4 Al–Al of 2.87 Å", "outermost_atoms": "1 Ni + 1 Al on both faces", "gap_between_its_atomic_planes_ang": 1.83, "bonds_broken_per_nm2": 47.2, "rigid_work_per_broken_bond_r2SCAN_eV": 0.56}, "perfect_crystal_r2SCAN": {"space_group": "P-3m1 (164)", "conventional_cell_to_which_the_indices_refer": {"a_ang": 4.002, "c_ang": 4.86, "gamma": 120.0}, "atoms": [{"element": "Ni", "neighbours_ang": "4 Al at 2.418, 1 Al at 2.441, 3 Al at 2.517, 3 Ni at 2.712", "bader_charge_e": -2.64}, {"element": "Al", "neighbours_ang": "1 Ni at 2.420, 1 Ni at 2.441, 3 Ni at 2.517, 3 Al at 2.723, 3 Al at 2.874", "bader_charge_e": 1.72}, {"element": "Al", "neighbours_ang": "6 Ni at 2.417, 6 Al at 2.874", "bader_charge_e": 1.83}]}, "rigid_opening_r2SCAN": {"columns": ["opening_ang", "energy_J_per_m2", "traction_GPa"], "rows": ["0 | 0.0 | -0.12", "0.15 | 0.117 | 14.5", "0.3 | 0.404 | 23.0", "0.45 | 0.786 | 27.2", "0.6 | 1.205 | 28.3", "0.8 | 1.758 | 26.6", "1.05 | 2.377 | 22.6", "1.4 | 3.058 | 16.4", "1.9 | 3.68 | 8.47", "2.6 | 4.035 | 2.81", "3.6 | 4.184 | 0.66", "apart | 4.217 | –"]}, "starts_on_the_coarser_mesh_r2SCAN": [{"start": "the rigid cut", "work_J_per_m2": 4.09, "ended": "as the one given"}, {"start": "the rigid cut", "cut": {"bonds_broken_in_the_cell": "8 Ni–Al of 2.42 Å, 1 Ni–Al of 2.44 Å, 3 Ni–Al of 2.52 Å, 5 Ni–Ni of 2.71 Å, 2 Al–Al of 2.72 Å, 4 Al–Al of 2.87 Å", "outermost_atoms": "1 Ni on the upper face and 1 Ni + 1 Al on the lower", "shape": "the sides interlock by 0.16 Å"}, "work_J_per_m2": 5.48}, {"start": "the rigid cut", "cut": {"bonds_broken_in_the_cell": "9 Ni–Al of 2.42 Å, 2 Ni–Al of 2.52 Å, 5 Ni–Ni of 2.71 Å, 1 Al–Al of 2.72 Å, 7 Al–Al of 2.87 Å", "outermost_atoms": "1 Ni on both faces", "shape": "the sides interlock by 0.16 Å"}, "work_J_per_m2": 4.86}, {"start": "the potential's lowest", "cut": {"bonds_broken_in_the_cell": "8 Ni–Al of 2.42 Å, 1 Ni–Al of 2.44 Å, 3 Ni–Al of 2.52 Å, 5 Ni–Ni of 2.71 Å, 2 Al–Al of 2.72 Å, 4 Al–Al of 2.87 Å", "outermost_atoms": "1 Ni on the upper face and 1 Ni + 1 Al on the lower", "shape": "the sides interlock by 0.16 Å"}, "work_J_per_m2": 4.12}, {"start": "the potential's lowest", "cut": {"bonds_broken_in_the_cell": "9 Ni–Al of 2.42 Å, 2 Ni–Al of 2.52 Å, 5 Ni–Ni of 2.71 Å, 1 Al–Al of 2.72 Å, 7 Al–Al of 2.87 Å", "outermost_atoms": "1 Ni on both faces", "shape": "the sides interlock by 0.16 Å"}, "work_J_per_m2": 4.42}, {"start": "a shake of the best", "work_J_per_m2": 4.09}], "relaxed_slab_r2SCAN": {"work_function_eV": 4.78, "outermost_atoms_of_either_face": [{"element": "Al", "depth_ang": 0.0, "moved_outwards_ang": 0.17, "moved_sideways_ang": 0.06, "neighbours_ang": "2 Ni at 2.400, 2 Ni at 2.416, 1 Ni at 2.545, 2 Al at 2.761", "bader_charge_e": 1.54}, {"element": "Al", "depth_ang": 0.12, "moved_outwards_ang": -0.02, "moved_sideways_ang": 0.05, "neighbours_ang": "1 Ni at 2.414, 2 Ni at 2.489, 1 Ni at 2.508, 1 Al at 2.761, 2 Al at 2.836", "bader_charge_e": 1.19}, {"element": "Ni", "depth_ang": 0.2, "moved_outwards_ang": -0.11, "moved_sideways_ang": 0.08, "neighbours_ang": "2 Al at 2.400, 2 Al at 2.416, 2 Al at 2.447, 1 Ni at 2.630", "bader_charge_e": -2.37}, {"element": "Ni", "depth_ang": 0.31, "moved_outwards_ang": -0.06, "moved_sideways_ang": 0.0, "neighbours_ang": "1 Al at 2.354, 1 Al at 2.368, 2 Al at 2.400, 2 Al at 2.489, 1 Ni at 2.630, 2 Ni at 2.702", "bader_charge_e": -2.07}, {"element": "Al", "depth_ang": 0.31, "moved_outwards_ang": -0.07, "moved_sideways_ang": 0.19, "neighbours_ang": "2 Ni at 2.447, 1 Ni at 2.472, 2 Al at 2.674, 1 Al at 2.761, 1 Al at 2.971", "bader_charge_e": 1.24}], "structure": {"cell_ang": [[4.002, 0.0, 0.0], [0.0, 8.466, 0.0], [0.0, 0.0, 26.6]], "atoms_ang": ["Ni 0.000 -1.563 6.359", "Al -2.001 2.807 6.281", "Al 2.001 -2.902 6.159", "Al -2.001 -0.158 6.472", "Ni -4.002 4.275 6.470", "Ni 2.001 -4.307 8.281", "Al 0.000 -0.079 8.243", "Al 4.002 -5.682 8.292", "Al 0.000 -2.824 8.403", "Ni -2.001 1.422 8.373", "Ni 4.002 -7.154 10.215", "Al 2.001 -2.918 10.249", "Al 6.003 -8.510 10.310", "Al 2.001 -5.627 10.368", "Ni 0.000 -1.396 10.395", "Ni 6.003 -9.997 12.219", "Al 4.002 -5.758 12.228", "Al 8.004 -11.351 12.301", "Al 4.002 -8.478 12.374", "Ni 2.001 -4.239 12.383", "Ni 8.004 -12.835 14.209", "Al 6.003 -8.596 14.218", "Al 10.005 -14.189 14.291", "Al 6.003 -11.316 14.364", "Ni 4.002 -7.077 14.372", "Ni 10.005 -15.678 16.197", "Al 8.004 -11.447 16.223", "Al 12.006 -17.030 16.282", "Al 8.004 -14.155 16.343", "Ni 6.003 -9.920 16.377", "Ni 12.006 -18.496 18.219", "Al 10.005 -14.250 18.189", "Al 14.007 -19.858 18.300", "Al 10.005 -16.995 18.348", "Ni 8.004 -12.767 18.310", "Ni 14.007 -21.349 20.122", "Al 12.006 -16.916 20.120", "Al 16.008 -22.638 20.433", "Al 12.006 -19.880 20.311", "Ni 10.005 -15.511 20.233"]}}, "run_times": ["r²SCAN relaxation of the crystal, in VASP (5 atoms): 418 s on 32 vCPUs (AMD EPYC).", "a search of cuts and their faces on the learned potential PET-MAD (40 atoms): 619 s on 16 vCPUs (AMD EPYC).", "r²SCAN relaxation of a slab, in VASP, 5 runs (40 atoms): 1,726 to 3,391 s each on 32 vCPUs (AMD EPYC, Intel Xeon).", "r²SCAN trial of moments, in VASP, 2 runs (40 atoms): 1,644 to 4,070 s each on 32 vCPUs (AMD EPYC).", "r²SCAN relaxation of a slab, from a shake, in VASP (40 atoms): 4,849 s on 32 vCPUs (AMD EPYC).", "r²SCAN single point of a slab, in VASP, 5 runs (40 atoms): 730 to 5,548 s each on 32 vCPUs (AMD EPYC, Intel Xeon).", "r²SCAN single point of the closed cell, in VASP (40 atoms): 1,888 s on 32 vCPUs (Intel Xeon).", "r²SCAN single point of a partly opened cut, in VASP, 10 runs (40 atoms): 1,008 to 3,515 s each on 32 vCPUs (AMD EPYC, Intel Xeon).", "PBEsol relaxation of the crystal, in VASP (5 atoms): 74 s on 32 vCPUs (AMD EPYC).", "PBEsol single point of the closed cell, in VASP (40 atoms): 834 s on 32 vCPUs (AMD EPYC).", "PBEsol single point of a slab, in VASP, 2 runs (40 atoms): 825 to 996 s each on 32 vCPUs (AMD EPYC).", "PBEsol single point of a partly opened cut, in VASP (40 atoms): 914 s on 32 vCPUs (AMD EPYC).", "RPBE relaxation of the crystal, in VASP (5 atoms): 88 s on 32 vCPUs (AMD EPYC).", "RPBE single point of the closed cell, in VASP (40 atoms): 939 s on 32 vCPUs (AMD EPYC).", "RPBE single point of a slab, in VASP, 2 runs (40 atoms): 1,070 to 1,332 s each on 32 vCPUs (AMD EPYC, Intel Xeon).", "RPBE single point of a partly opened cut, in VASP (40 atoms): 922 s on 32 vCPUs (AMD EPYC).", "r²SCAN+rVV10 single point of the closed cell, in VASP (40 atoms): 1,352 s on 32 vCPUs (AMD EPYC).", "r²SCAN+rVV10 single point of a slab, in VASP, 2 runs (40 atoms): 1,856 to 1,928 s each on 32 vCPUs (AMD EPYC).", "r²SCAN+rVV10 single point of a partly opened cut, in VASP (40 atoms): 2,003 s on 32 vCPUs (AMD EPYC).", "r²SCAN phonons and stiffness of the unstrained crystal, in VASP (30 atoms): 4,921 s on 32 vCPUs (AMD EPYC)."]}